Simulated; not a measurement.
{"formula": "InGaN2", "space_group": "I-42d", "property": "vacancy", "of": {"defect": "Ga vacancy", "charge": 0}, "method": {"name": "r²SCAN supercell, relaxed in a fixed cell", "program": "dft", "known_error": "In 25 pure metals the vacancy's energy was 0.3 eV from the measured one on average and up to 1.1 eV off, and five vacancies other than O's in compounds with a gap were 0.2 to 1.1 eV too low; no alloy or metallic compound was checked, and of magnetic compounds only two oxides, whose O vacancies were 0.3 and 0.9 eV too high."}, "notes": ["It is in a supercell of 80 atoms that repeats every 10.5 Å.", "In the compound the chemical potential of Ga is at most its element's, and wherever it is lower, the vacancy costs less by as much.", "This functional tends to spread electrons that may really be localised, with a distortion and a deep level, and no starting structure was made to localise a single one.", "Only the neutral defect was calculated, though in a crystal with a gap a charged one may cost less."], "values": {"formation_energy_with_its_atom_put_in_its_element_eV": 7.18, "the_same_with_no_atom_moved_eV": 8.22, "element_as": "α-Ga (space group Cmce)", "change_of_net_moment_muB": null}, "structure": {"cell": {"a": 4.771, "c": 9.364}, "sites": [["In", "4a", 0, 0, 0], ["Ga", "4b", 0, 0, 0.5], ["N", "8d", 0.2863, 0.25, 0.125]], "relaxed_in": "r²SCAN", "starting_structure": "a calculated one from the Alexandria database"}, "ground_state": {"method": "r²SCAN", "program": "dft", "energy_above_hull_meV_per_atom": 33, "magnetic_order": "none"}, "notes_on_the_results": {"notes": ["Relaxing moves the nearest atoms: 4 N by between 1.25 Å inwards and 0.14 Å outwards. That counts only the distance from the site, and the whole move is up to 2.10 Å. The distances that shorten by 0.4 Å or more, to under 3.6 Å, are 1 N–N from 3.23 to 1.20 Å, 1 In–N from 4.00 to 3.10 Å, 1 Ga–N from 3.95 to 2.85 Å, 1 In–N from 5.12 to 3.16 Å, 1 In–N from 3.85 to 3.17 Å, 1 N–N from 3.23 to 2.29 Å and 3 more, which may include new bonds.", "It has no moment in this cell, where both spins share an odd number of electrons equally, though a lone vacancy would have at least one unpaired. A state with 1.0 μB lies 0.22 eV lower in this cell. It was set aside, since it lies higher once each has its estimated correction for band filling. That estimate is rough for such a vacancy, so its moment is unsure. The crystal's gap in r²SCAN is 0.77 eV, and the vacancy leaves 4.0 electrons in it, about 0.2 eV above the valence band, and 1.0 electrons in the conduction band or near it. Electrons or holes crowd the band of so small a cell, and an estimate of that, 0.78 eV, has been taken off the energy. Even so, the vacancy's energy can lie 0.5 eV from a lone one's.", "A learned potential (PET-OMat) gave DFT its first guess. It also pushed the atoms around this vacancy to look for other minima, and the lowest that it reached in that way led DFT to the form that counts. Such a search can miss a still lower one. Two further starting structures for DFT had a new bond between two of the vacancy's anions. Those gave no clearly lower form. Also relaxed: the same site from its first guess, 0.39 eV higher, but 0.38 eV lower without our estimates for crowded bands (its largest move is N's 0.27 Å and its highest filled level lies about 0.2 eV above the valence band); the same site from a starting structure with bonded anions, 1.21 eV higher (its largest move is N's 1.30 Å, its shortest new contact is N–N at 1.28 Å and its highest filled level lies about 1.2 eV above the valence band); the same site from a starting structure with bonded anions, 1.23 eV higher (its largest move is N's 1.07 Å, its shortest new contact is N–N at 1.27 Å and its highest filled level lies about 1.2 eV above the valence band).", "The remaining notes are on the crystal's structure and ground state.", "At its size, the gap in r²SCAN is typically 20 to 40% too narrow, by our tests, and can be under half the real one."]}, "run_times": {"this_property": ["The learned potential PET-OMat, relaxations of a supercell with a vacancy (79 atoms, 1 defect position): 55 s on 16 vCPUs (AMD EPYC).", "r²SCAN relaxation in a fixed cell, 8 runs (12 k-points): from 62 s (80 atoms, 5 steps) to 3.1 min (79 atoms, spin-polarised, 8 steps) on 16 vCPUs (AMD EPYC), summing to 15 min.", "r²SCAN relaxation in a fixed cell (79 atoms, 12 k-points, spin-polarised, 9 steps): 8 s on one H100 GPU.", "r²SCAN single point, 9 runs (79 atoms): from 44 s (12 k-points) to 4.9 min (48 k-points, spin-polarised) on 16 vCPUs (AMD EPYC), summing to 17 min.", "r²SCAN single point, 8 runs: from 14 s (8 atoms, 120 k-points) to 11 min (79 atoms, 12 k-points, spin-polarised) on 4 vCPUs, summing to 32 min.", "Together these used 11 vCPU-hours and 8 s of an H100.", "Its runs, timed or not, include those on the perfect crystal, but not any shared ones behind its element's energy."]}}